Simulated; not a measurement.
{"formula": "Li6MoN4", "space_group": "P4_2/nmc", "property": "dielectric response", "method": {"name": "r²SCAN perturbation theory, at 0 K", "program": "dft", "known_error": "In our tests against measurements, in r²SCAN, electronic permittivities under 5, in transition metals' compounds, were typically 10% off (4 crystals), and static ones under 20 were 4% off (85, mostly measured at room temperature)."}, "notes": ["The indices and the reflectance, at normal incidence, hold well below the gap and above the vibrations, and the polarisability is by Clausius and Mossotti's relation. A single permittivity is a mean over directions, and the single index and the reflectance follow from the mean electronic permittivity. The principal indices are listed lowest first, and the birefringence is their spread.", "Tensors have x along a and y in the plane of a and b, and a Born tensor is that of the atom at its site's listed position, with a row for each direction of the field. An element's sites are numbered in the structure's order.", "The listed frequencies are harmonic, at Γ and transverse, with each degenerate set given once. Stability away from Γ wasn't calculated.", "The remaining notes are on the crystal's structure and ground state.", "The gap in r²SCAN is typically 20 to 30% too narrow, by our tests."], "caution": "Some of these results are doubtful; see the notes after them.", "values": {"static_permittivity": 9.8, "electronic_permittivity": 4.71, "ionic_permittivity": 5.1, "refractive_index": 2.17, "principal_refractive_indices": [2.047, 2.228, 2.228], "birefringence": 0.18, "reflectance_below_the_gap": 0.136, "electronic_polarisability_Å3_per_formula_unit": 14.2, "static_permittivity_tensor": [[10.9, 0, 0], [0, 10.9, 0], [0, 0, 7.67]], "electronic_permittivity_tensor": [[4.96, 0, 0], [0, 4.96, 0], [0, 0, 4.19]], "born_charges_e": [{"site": "Li1", "mean": 1.21, "tensor": [[1.38, 0, 0], [0, 1.36, 0], [0, 0, 0.89]]}, {"site": "Li2", "mean": 0.89, "tensor": [[0.86, -0.44, -0.01], [-0.44, 0.86, -0.01], [0.24, 0.24, 0.95]]}, {"site": "Mo", "mean": 3.14, "tensor": [[3.61, 0, 0], [0, 3.61, 0], [0, 0, 2.2]]}, {"site": "N", "mean": -2.28, "tensor": [[-1.56, 0, 0], [0, -3.32, 1.13], [0, 0.75, -1.95]]}], "infrared_active_frequencies_cm-1": [245, 267, 284, 337, 343, 377, 395, 459, 488, 552, 594, 733, 816], "permittivity_that_each_adds": [0.64, 0.1, 0.04, 0.16, 0.0, 0.23, 0.18, 1.82, 0.08, 0.51, 0.46, 0.7, 0.17], "other_optical_frequencies_cm-1": [176, 183, 268, 269, 275, 300, 320, 358, 364, 371, 381, 390, 402, 412, 422, 425, 441, 450, 460, 494, 499, 511, 521, 524, 534, 547, 550, 557, 595, 745, 761, 874, 885], "highest_polar_longitudinal_frequency_cm-1": 882}, "structure": {"origin_choice": 2, "cell": {"a": 6.632, "c": 4.881}, "sites": [["Li", "4d", 0.25, 0.25, 0.17], ["Li", "8f", 0.5363, 0.4637, 0.25], ["Mo", "2a", 0.75, 0.25, 0.75], ["N", "8g", 0.25, 0.5086, 0.4486]], "relaxed_in": "r²SCAN", "starting_structure": "a calculated one from the Materials Project"}, "ground_state": {"method": "r²SCAN", "program": "dft", "energy_above_hull_meV_per_atom": 0, "magnetic_order": "none"}, "notes_on_the_results": {"notes": ["The k-mesh may be coarse for the vibrations. It wasn't refined further, since a small error in their forces would change the static permittivity by under 4%.", "Of the 5.10 that the ions add to the mean permittivity, 1.82 comes from the vibration at 459 cm⁻¹ (kinetic energy 78% Li and 20% N), 0.70 from that at 733 cm⁻¹ (73% N, 15% Mo and 11% Li) and 0.64 from that at 245 cm⁻¹ (65% Li and 33% N). The polar vibrations' mean frequency, weighted by what each adds and taken over inverse squares, is 410 cm⁻¹.", "The lowest optical vibration's kinetic energy is 63% Mo and 30% N, and the highest one's 96% N.", "The structure's symmetry forbids piezoelectricity."]}, "run_times": {"this_property": ["r²SCAN DFPT Γ-point phonons, permittivity and Born charges with their ground state (22 atoms, 48 k-points, further k-points of its own for the field's response): 19 s on 16 vCPUs (AMD EPYC)."]}}